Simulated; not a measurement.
{"formula": "SnTaTe2", "space_group": "P-6m2", "property": "optical response and colour of a metal", "method": {"name": "r²SCAN+rVV10", "program": "dft", "known_error": "In our tests on 21 metals, its reflectance near 633 nm missed the measured one by 4 percentage points in the median, but by 19 to 28 in copper, TiN and AuAl₂, and in an earlier test by 38 in VN."}, "notes": ["The spectrum is that of independent particles, without local fields or spin–orbit coupling. The free electrons' damping isn't calculated, but taken as 0.1 eV. The transitions between bands are smeared by 0.1 eV, and their lifetimes, which would smooth peaks and dips, are left out.", "A reflectance is a flat surface's at normal incidence, and the colour is that of its mirror reflection in daylight. They and ε are means over polarisations. The film is free-standing and has that mean ε, and the sunlight is AM1.5G. The sphere is far smaller than the wavelength, and a value for a range is a mean over photon energy.", "The lowest plasmon is taken as the first energy at which ε₁ rises through zero with an ε₂ under 2, or under 5 if that zero is sharp. The strongest peak of energy loss can lie far higher. Over 8 eV ε₁ often grazes zero, so the plasmon can be many eV wide, and another zero could have counted. Its energy hasn't been tested against measurement."], "values": {"unscreened_plasma_energy_of_free_electrons_eV": 3.5, "least_unscreened_plasma_energy_over_polarisations_eV": 1.84, "polarisation_of_plasmon_and_onset": "across c", "lowest_plasmon_eV": 17.55, "interband_onset_eV": null, "reflectance_percent": {"450 nm": 39, "550 nm": 42, "633 nm": 47, "650 nm": 48}, "permittivity_at_633_nm": {"ε1": 4.4, "ε2": 15}, "interband_ε2": {"0.5 eV": 32, "0.75 eV": 18, "1 eV": 13, "1.25 eV": 9.3, "1.5 eV": 11, "2 eV": 14, "3 eV": 10, "5 eV": 12}, "colour_CIELAB": {"L*": 71, "a*": 4, "b*": 4, "C*": 6}, "sunlight_absorbed_by_an_opaque_piece_percent": 53, "daylight_through_a_10_nm_film_percent": 35, "width_of_hyperbolic_range_eV": 0.14, "absorption_of_a_small_sphere_in_water_um2_per_um3": {"400 to 700 nm": 15, "700 to 1350 nm": 6.5}, "mean_interband_ε2_from_800_to_2500_nm": 15}, "structure": {"cell": {"a": 3.616, "c": 9.907}, "sites": [["Sn", "1a", 0, 0, 0], ["Ta", "1d", "1/3", "2/3", 0.5], ["Te", "2g", 0, 0, 0.3168]], "relaxed_in": "r²SCAN+rVV10", "starting_structure": "a calculated one from the Alexandria database"}, "ground_state": {"method": "r²SCAN+rVV10", "program": "dft", "energy_above_hull_meV_per_atom": 113, "magnetic_order": "none"}, "notes_on_the_results": {"notes": ["The free electrons' plasma energy is 3.50 eV (4.1 across c and 1.8 along c). The plasmon is given for light polarised across c, where the crystal conducts best. That polarisation's ε₁ first rises through zero at 1.28 eV, but with an ε₂ of 13 that is too damped to count as a plasmon. The lowest zero that is sharp, or has little loss, is the plasmon at 17.55 eV.", "Up to 8 eV, the mean ε₂ of the transitions between bands has local peaks of 17 at 1.8 eV and 20 at 4.0 eV. For light polarised across c, the ε₂ of the transitions between bands is already over 1 at 0.3 eV, the lowest energy that is looked at, so no onset is given. A clear window, in which it stays under 1 just above the plasmon, is looked for only where the plasmon lies under 5 eV.", "At 633 nm, by axis, ε is −0.29 + 14i across c and 14 + 17i along c.", "Between 0.5 and 5 eV, a small sphere of it in water absorbs with its most prominent peak at 3.32 eV, where its cross-section for each volume is 19 μm² per μm³ and ε is 3.9 + 8.8i for the polarisation that absorbs most. By 5 eV that cross-section has risen further, to 52. The sphere's plasmon needs ε₁ near −3.5 and a small ε₂.", "From 0.54 eV to 0.68 eV the crystal is hyperbolic: ε₁ is negative for one polarisation and positive for another, and in both larger in size than ε₂. The loss matters least at 0.60 eV, where ε is −42 + 36i across c and 12 + 10i along c. Its lower end is set by the negative ε₁, and just beyond it ε is −50 + 51i across c. Its upper end is set by the negative ε₁, and just beyond it ε is −25 + 26i across c."]}, "run_times": {"this_property": ["r²SCAN+rVV10 single point with independent-particle optics (4 atoms, 720 k-points, 67 bands, k·p interpolation between the k-points): 58 s on 4 vCPUs (Intel Xeon)."]}}